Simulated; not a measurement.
{"formula": "CoO", "space_group": "R-3m", "property": "the electronic and static permittivities, Born charges and optical vibrations at Γ", "method": {"name": "a repeat of the dielectric response, starting from the crystal as relaxed in r²SCAN+U (U = 2.3 eV on Co)", "program": "VASP 6.6.1", "run_in": "PBEsol+U", "the_first_calculation_was_run_in": "PBEsol+U", "as_run": ["VASP calculated the response to a field by perturbation theory, and the vibrations at Γ from displacements in PBEsol+U, for the crystal as our DFT code relaxed it, in its magnetic order and averaged over that order's domains."], "by_quantity": ["birefringence: PBEsol+U, of the electrons alone, at long wavelengths, on the crystal relaxed again in that; in size", "electronic permittivity, static permittivity: PBEsol+U, on the crystal relaxed again in that", "refractive index: PBEsol+U, of the electrons alone, at long wavelengths, on the crystal relaxed again in that"], "the_first_calculation_in_general": "Perturbation theory gives the electronic permittivity and Born charges, without dispersion corrections. Where it can't take the ground state's functional, the crystal is relaxed in another. Harmonic vibrations give the ions' part. Against measurements, r²SCAN's electronic permittivity was typically 5% off (HSE06's 2%), at worst 31% high or 66% low, and the top frequency 3%. Across 120 crystals, r²SCAN's static permittivity was typically 4% off below 20, and 21% above. Our DFT code gives the electrons' response and force constants. A repeat uses VASP. Our own scripts take slopes where VASP gives only forces or Berry phases, impose symmetry and sum rules, find the modes, and apply Gonze and Lee's formulas.", "caveats": ["VASP's response to a field is on a fixed k-mesh, and unlike our DFT code's has no test of its own error."]}, "notes": ["VASP calculated the response to a field by perturbation theory, and the vibrations at Γ from displacements in PBEsol+U, for the crystal as our DFT code relaxed it, in its magnetic order and averaged over that order's domains.", "VASP's response to a field is on a fixed k-mesh, and unlike our DFT code's has no test of its own error."], "structure": {"cell": {"a": 3.025, "c": 7.321}, "sites": [["Co", "3a", 0, 0, 0], ["O", "3b", 0, 0, 0.5]], "relaxed_in": "r²SCAN+U (U = 2.3 eV on Co)", "starting_structure": "a measured one from the Crystallography Open Database"}, "values": {"electronic_permittivity": 6.46, "static_permittivity": 14.6, "refractive_index": 2.542, "birefringence": 0, "lowest_optical_vibration_at_Γ_in_cm⁻¹": 352, "highest_vibration_at_Γ_without_the_longitudinal_shift_in_cm⁻¹": 352, "highest_vibration_at_Γ_with_the_longitudinal_shift_in_cm⁻¹": 530}, "notes_on_the_results": {"notes": ["Electronic permittivity ε∞, with the ions held: 6.46. Well below the gap and above the vibrations, the mean gives a refractive index of 2.542.", "Born charges in e, as means over directions: Co +2.21, O −2.21.", "Static permittivity, with the ions free and the cell held: 14.6. The ions' part comes from the vibration at 352 cm⁻¹, whose kinetic energy is 79% O and 21% Co.", "Optical vibrations at Γ, without the longitudinal shift, in cm⁻¹: 352* (×3). Those marked * are infrared-active. With the field that a long polar wave brings, the highest frequency in any direction is 530 cm⁻¹."]}, "run_times": {"this_calculation": ["VASP, PBEsol+U DFPT permittivity and Born charges with their ground state (4 atoms, 1,323 k-points, spin-polarised): 12 min on 16 vCPUs (Intel Xeon).", "VASP, PBEsol+U forces in one displaced cell for Γ phonons, 2 runs (4 atoms, 392 k-points, spin-polarised): 64 to 72 s each on 16 vCPUs (AMD EPYC).", "Together these used 3.8 vCPU-hours."]}}